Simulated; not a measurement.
{"formula": "Sc4GaAsTe2", "space_group": "P2/m", "property": "optical response and colour of a metal", "method": {"name": "r²SCAN", "program": "dft", "known_error": "In our tests on 21 metals, its reflectance near 633 nm missed the measured one by 4 percentage points in the median, but by 19 to 28 in copper, TiN and AuAl₂, and in an earlier test by 38 in VN."}, "notes": ["The spectrum is that of independent particles, without local fields or spin–orbit coupling. The free electrons' damping isn't calculated, but taken as 0.1 eV. The transitions between bands are smeared by 0.1 eV, and their lifetimes, which would smooth peaks and dips, are left out.", "A reflectance is a flat surface's at normal incidence, and the colour is that of its mirror reflection in daylight. They and ε are means over polarisations. The film is free-standing and has that mean ε, and the sunlight is AM1.5G. The sphere is far smaller than the wavelength, and a value for a range is a mean over photon energy. The dip is the lowest clear local minimum from 390 to 750 nm, and its place is only rough.", "The lowest plasmon is taken as the first energy at which ε₁ rises through zero with an ε₂ under 2, or under 5 if that zero is sharp. The strongest peak of energy loss can lie far higher. Over 8 eV ε₁ often grazes zero, so the plasmon can be many eV wide, and another zero could have counted. Its energy hasn't been tested against measurement."], "values": {"unscreened_plasma_energy_of_free_electrons_eV": 2.2, "least_unscreened_plasma_energy_over_polarisations_eV": 2.0, "polarisation_of_plasmon_and_onset": "in the direction in which the crystal conducts best", "lowest_plasmon_eV": 16.46, "interband_onset_eV": null, "reflectance_percent": {"450 nm": 39, "550 nm": 35, "633 nm": 38, "650 nm": 39}, "permittivity_at_633_nm": {"ε1": 4.4, "ε2": 11}, "dip_in_reflectance": {"wavelength_nm": 570, "reflectance_percent": 35}, "interband_ε2": {"0.5 eV": 28, "0.75 eV": 23, "1 eV": 17, "1.25 eV": 15, "1.5 eV": 13, "2 eV": 10, "3 eV": 11, "5 eV": 8.5}, "colour_CIELAB": {"L*": 66, "a*": 2, "b*": -4, "C*": 4}, "sunlight_absorbed_by_an_opaque_piece_percent": 58, "daylight_through_a_10_nm_film_percent": 40, "width_of_hyperbolic_range_eV": 0.0, "absorption_of_a_small_sphere_in_water_um2_per_um3": {"400 to 700 nm": 14, "700 to 1350 nm": 7.4}, "mean_interband_ε2_from_800_to_2500_nm": 19}, "structure": {"cell": {"a": 6.987, "b": 3.966, "c": 7.09, "beta": 108.74}, "sites": [["Sc", "2m", 0.2574, 0, 0.7847], ["Sc", "2n", 0.2399, 0.5, 0.2226], ["Ga", "1a", 0, 0, 0], ["As", "1e", 0.5, 0.5, 0], ["Te", "1f", 0, 0.5, 0.5], ["Te", "1g", 0.5, 0, 0.5]], "relaxed_in": "r²SCAN", "starting_structure": "a calculated one from the Alexandria database"}, "ground_state": {"method": "r²SCAN", "program": "dft", "energy_above_hull_meV_per_atom": 60, "magnetic_order": "none"}, "notes_on_the_results": {"notes": ["The free electrons' plasma energy is 2.20 eV (2.4 at 28° from a, 2.2 along b and 2.0 at 47° from c). The plasmon is given for light polarised in the direction in which the crystal conducts best. That polarisation's ε₁ first rises through zero at 0.41 eV, but with an ε₂ of 19 that is too damped to count as a plasmon. The lowest zero that is sharp, or has little loss, is the plasmon at 16.46 eV.", "Up to 8 eV, the mean ε₂ of the transitions between bands has a local peak of 12 at 2.8 eV. For light polarised in the direction in which the crystal conducts best, the ε₂ of the transitions between bands is already over 1 at 0.3 eV, the lowest energy that is looked at, so no onset is given. A clear window, in which it stays under 1 just above the plasmon, is looked for only where the plasmon lies under 5 eV.", "At 633 nm, depending on the polarisation, the reflectance runs from 37 to 39%, a contrast of 2 points.", "The absorption of a small sphere of it in water has no strong, clear peak between 0.5 and 5 eV, but rises to 55 μm² per μm³ by 5 eV. The sphere's plasmon needs ε₁ near −3.5 and a small ε₂.", "From 5.57 eV to 6.84 eV, ε₁ is negative for one polarisation and positive for another, and that is the widest of several such stretches. But to count as hyperbolic it has to be larger in size than ε₂ in both, and no such range is 0.05 eV wide. Within that stretch it comes nearest at 5.82 eV, where ε is −0.68 + 5.2i along b and 0.79 + 6.2i nearly perpendicular to the ab plane."]}, "run_times": {"this_property": ["r²SCAN single point with independent-particle optics (8 atoms, 336 k-points, 168-point k-mesh for the optics, 127 bands, k·p interpolation between the k-points): 98 s on 4 vCPUs (AMD EPYC)."]}}